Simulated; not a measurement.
{"formula": "La3Pt8Au", "space_group": "R3m", "property": "electric field gradients and quadrupole couplings", "method": {"name": "r²SCAN", "program": "dft", "known_error": "These runs use's own PAW data, which differ from the ground state's."}, "notes": ["The gradients are for atoms at rest. Vzz is the tensor's principal value of largest size. A coupling is the size of eQVzz/h, for the isotope's tabulated quadrupole moment Q (Stone, IAEA, INDC(NDS)-0833, 2021). A site's number counts its element's sites in the structure's order.", "Spin–orbit coupling is left out, which can move the gradients at and beside Pt and Au. In our tests it moved some heavy elements' by next to nothing, and Bi's in Bi₂Se₃ by over half."], "values": {"sites": {"La1": {"Vzz_1e21_V_per_m2": 9.86, "asymmetry": 0.0, "isotope": "139La", "quadrupole_coupling_size_MHz": 49.1, "highest_NQR_line_MHz": 10.5}, "La2": {"Vzz_1e21_V_per_m2": 2.28, "asymmetry": 0.0, "isotope": "139La", "quadrupole_coupling_size_MHz": 11.3, "highest_NQR_line_MHz": 2.43}, "La3": {"Vzz_1e21_V_per_m2": -1.27, "asymmetry": 0.0, "isotope": "139La", "quadrupole_coupling_size_MHz": 6.32, "highest_NQR_line_MHz": 1.35}, "Pt1": {"Vzz_1e21_V_per_m2": -19.8, "asymmetry": 0.0}, "Pt2": {"Vzz_1e21_V_per_m2": -30.8, "asymmetry": 0.0}, "Pt3": {"Vzz_1e21_V_per_m2": -26.3, "asymmetry": 0.61}, "Pt4": {"Vzz_1e21_V_per_m2": -29.2, "asymmetry": 0.17}, "Au": {"Vzz_1e21_V_per_m2": -3.8, "asymmetry": 0.0, "Vzz_axis": "along c (towards a neighbouring La)", "isotope": "197Au", "quadrupole_coupling_size_MHz": 50.3, "highest_NQR_line_MHz": 25.2}}}, "structure": {"cell": {"a": 5.468, "c": 26.918}, "sites": [["La", "3a", 0, 0, 0], ["La", "3a", 0, 0, 0.1302], ["La", "3a", 0, 0, 0.5191], ["Pt", "3a", 0, 0, 0.3197], ["Pt", "3a", 0, 0, 0.82], ["Pt", "9b", 0.1668, 0.8332, 0.4037], ["Pt", "9b", 0.1683, 0.8317, 0.9028], ["Au", "3a", 0, 0, 0.6387]], "relaxed_in": "r²SCAN", "starting_structure": "a calculated one from the Alexandria database"}, "ground_state": {"method": "r²SCAN", "program": "dft", "energy_above_hull_meV_per_atom": 0, "magnetic_order": "none"}, "notes_on_the_results": {"notes": ["By Löwdin's projections in the DFT code, Au's d orbitals hold 9.71 electrons, and dxy + dx²−y² − (dxz + dyz)/2 − dz² is 0.00, with z along the axis of Vzz. These counts move charge from anions to cations, so they compare only between sites with like neighbours, and to about 0.03 electron. A positive imbalance makes Vzz more positive, but uneven p orbitals, which aren't counted, often outweigh it.", "The gradient at Pt1, Pt2, Pt3 and Pt4 is what is left of large parts that cancel.", "The gradient at Au is less sure than the known error says. Those of linear gold(I) were 11 to 38% too small, and those of square-planar gold(III) up to 1.9 mm/s off, most of all where the measured one is near zero.", "At La1, La2, La3, Pt1, Pt2, Pt3 and Pt4, a coarser mesh of k-points may change the gradient by up to a quarter, or by 0.04 × 10²¹ V/m² where it is small.", "We haven't compared a gradient at Pt1, Pt2, Pt3 and Pt4 with measurement, so the known error doesn't cover it."]}, "run_times": {"this_property": ["r²SCAN single point with electric field gradients (12 atoms, 864 k-points): 1.9 min on 4 vCPUs (Intel Xeon).", "r²SCAN single point with electric field gradients on a coarser k-mesh as a check (12 atoms, 500 k-points): 92 s on 4 vCPUs (Intel Xeon).", "r²SCAN single point (12 atoms, 500 k-points): 56 s on 4 vCPUs (AMD EPYC).", "Together these used 18 vCPU-minutes."]}}